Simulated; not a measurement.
{"material": "amorphous B₀.₈Mg₀.₂O₁.₄ on GaN", "family": "amorphous insulators on GaN and silicon carbide", "design": {"channel": "GaN", "host": "B", "guest": "Mg", "share": 0.2, "nitrogen": 0}, "what": "one periodic stack of amorphous B₀.₈Mg₀.₂O₁.₄ and GaN(0001), with two interfaces", "formula": "Ga120Mg12B48H18N120O93", "method": "Quenched from the melt with the learned potential PET-MAD, and partly relaxed in r²SCAN with the channel's inner planes held. The barriers use this stack's line-up, HSE06 edges for the channel, and dielectric-dependent PBE0 edges for the vibrating glass. The channel is two mirrored halves, whose backs are capped with hydrogen and face each other across a gap.", "check_against_measurements": {"summary": "Barriers for holes were compared with 18 photoemission values from three groups, mostly of simple oxides on GaN. A change of insulator within one group's values was 0.63 eV off, against 1.03 eV for predicting no change, but among the metal oxides alone it was hardly better than predicting no change. Barriers for electrons failed the same check (1.6 eV off, no better than no change), and oxynitrides, the interface's own dipole and the other properties are unchecked.", "properties": {"barrier for holes": {"bar": "missed, with an error in a change of 0.63 eV, where 0.5 was allowed and predicting no change gives 1.03", "least_change_taken_as_resolved": "0.65 eV"}}, "failed": {"barrier for electrons": "an error in a change of 1.63 eV, against a bar of 0.50 and 1.60 for predicting no change"}}, "known_limit": "Against 12 measured cases on GaN and SiC, ten of this method's conduction edges were within about 0.8 eV, as often high as low. MgO's was about 3 eV too low, and that of an oxide of Al and Ti 1.5 eV too high. So a change in the barrier for electrons between insulators was no better than predicting none.", "caveats": ["By our own rule, a cell is partly crystallised if its cations' strongest Bragg peak is over half a perfect crystal's. Glassy ones have 0.15 to 0.4 of it, and some lie between.", "The hybrid's gaps of these glasses can miss those of real films by about 2 eV either way. Silica's is 9.9 eV against a measured 8.9 (Afanas'ev and Stesmans, 2000), and MgO's barriers on GaN are 2.3 eV for holes and 0.1 for electrons, against a measured 1.2 and 2.8 (Supardan and colleagues, 2019)."], "quench_ps": 13.8, "partly_crystallised": false, "strongest_bragg_peak_of_the_cations": 0.153, "barriers_ev": {"electrons": 4.624, "holes": 1.161}, "r2scan_gap_at_one_k_point_ev": 1.164, "largest_force_left_ev_angstrom": 0.887, "structure_from_learned_potential": {"lattice_angstrom": [[9.567, 5.524, 0.0], [-9.567, 5.524, 0.0], [0.0, 0.0, 49.499]], "sites_fractional": [["Ga", 0.996, 0.4926, 0.5646], ["Ga", 0.1627, 0.8361, 0.566], ["Ga", 0.9956, 0.9965, 0.5654], ["Ga", 0.1633, 0.3334, 0.5676], ["Ga", 0.324, 0.6664, 0.569], ["Ga", 0.3315, 0.1699, 0.5705], ["Ga", 0.5075, 0.5105, 0.5681], ["Ga", 0.6651, 0.8342, 0.5648], ["Ga", 0.5028, 0.9967, 0.5685], ["Ga", 0.6647, 0.3307, 0.5663], ["Ga", 0.8348, 0.6661, 0.5658], ["Ga", 0.831, 0.163, 0.5622], ["N", 0.1592, 0.6657, 0.5532], ["N", 0.3365, 0.0036, 0.5564], ["N", 0.1666, 0.1682, 0.5549], ["N", 0.3342, 0.5016, 0.5562], ["N", 0.4932, 0.8281, 0.5537], ["N", 0.4986, 0.3379, 0.5561], ["N", 0.6693, 0.6692, 0.5533], ["N", 0.8315, 0.9959, 0.5518], ["N", 0.6627, 0.165, 0.5532], ["N", 0.8303, 0.496, 0.5535], ["N", 0.9965, 0.8311, 0.5521], ["N", 0.9983, 0.3295, 0.5521], ["Ga", 0.1663, 0.667, 0.5142], ["Ga", 0.3344, 0.0012, 0.5156], ["Ga", 0.1674, 0.1673, 0.5151], ["Ga", 0.3337, 0.5007, 0.5154], ["Ga", 0.4982, 0.8325, 0.5146], ["Ga", 0.4991, 0.3339, 0.5153], ["Ga", 0.667, 0.6668, 0.514], ["Ga", 0.8335, 0.9987, 0.5131], ["Ga", 0.6651, 0.1661, 0.5139], ["Ga", 0.833, 0.4994, 0.5141], ["Ga", 0.9995, 0.8328, 0.5136], ["Ga", 0.0006, 0.3332, 0.5132], ["N", 0.0, 0.5, 0.5014], ["N", 0.1667, 0.8333, 0.5014], ["N", 0.0, 0.0, 0.5014], ["N", 0.1667, 0.3333, 0.5014], ["N", 0.3333, 0.6667, 0.5014], ["N", 0.3333, 0.1667, 0.5014], ["N", 0.5, 0.5, 0.5014], ["N", 0.6667, 0.8333, 0.5014], ["N", 0.5, 0.0, 0.5014], ["N", 0.6667, 0.3333, 0.5014], ["N", 0.8333, 0.6667, 0.5014], ["N", 0.8333, 0.1667, 0.5014], ["Ga", 0.0, 0.5, 0.4619], ["Ga", 0.1667, 0.8333, 0.4619], ["Ga", 0.0, 0.0, 0.4619], ["Ga", 0.1667, 0.3333, 0.4619], ["Ga", 0.3333, 0.6667, 0.4619], ["Ga", 0.3333, 0.1667, 0.4619], ["Ga", 0.5, 0.5, 0.4619], ["Ga", 0.6667, 0.8333, 0.4619], ["Ga", 0.5, 0.0, 0.4619], ["Ga", 0.6667, 0.3333, 0.4619], ["Ga", 0.8333, 0.6667, 0.4619], ["Ga", 0.8333, 0.1667, 0.4619], ["N", 0.1667, 0.6667, 0.449], ["N", 0.3333, 1.0, 0.449], ["N", 0.1667, 0.1667, 0.449], ["N", 0.3333, 0.5, 0.449], ["N", 0.5, 0.8333, 0.449], ["N", 0.5, 0.3333, 0.449], ["N", 0.6667, 0.6667, 0.449], ["N", 0.8333, 1.0, 0.449], ["N", 0.6667, 0.1667, 0.449], ["N", 0.8333, 0.5, 0.449], ["N", 0.0, 0.8333, 0.449], ["N", 1.0, 0.3333, 0.449], ["Ga", 0.1667, 0.6667, 0.4094], ["Ga", 0.3333, 1.0, 0.4094], ["Ga", 0.1667, 0.1667, 0.4094], ["Ga", 0.3333, 0.5, 0.4094], ["Ga", 0.5, 0.8333, 0.4094], ["Ga", 0.5, 0.3333, 0.4094], ["Ga", 0.6667, 0.6667, 0.4094], ["Ga", 0.8333, 1.0, 0.4094], ["Ga", 0.6667, 0.1667, 0.4094], ["Ga", 0.8333, 0.5, 0.4094], ["Ga", 0.0, 0.8333, 0.4094], ["Ga", 1.0, 0.3333, 0.4094], ["N", 0.0, 0.5, 0.3965], ["N", 0.1667, 0.8333, 0.3965], ["N", 0.0, 0.0, 0.3965], ["N", 0.1667, 0.3333, 0.3965], ["N", 0.3333, 0.6667, 0.3965], ["N", 0.3333, 0.1667, 0.3965], ["N", 0.5, 0.5, 0.3965], ["N", 0.6667, 0.8333, 0.3965], ["N", 0.5, 0.0, 0.3965], ["N", 0.6667, 0.3333, 0.3965], ["N", 0.8333, 0.6667, 0.3965], ["N", 0.8333, 0.1667, 0.3965], ["Ga", 0.0, 0.5, 0.357], ["Ga", 0.1667, 0.8333, 0.357], ["Ga", 0.0, 0.0, 0.357], ["Ga", 0.1667, 0.3333, 0.357], ["Ga", 0.3333, 0.6667, 0.357], ["Ga", 0.3333, 0.1667, 0.357], ["Ga", 0.5, 0.5, 0.357], ["Ga", 0.6667, 0.8333, 0.357], ["Ga", 0.5, 0.0, 0.357], ["Ga", 0.6667, 0.3333, 0.357], ["Ga", 0.8333, 0.6667, 0.357], ["Ga", 0.8333, 0.1667, 0.357], ["N", 0.1667, 0.6667, 0.344], ["N", 0.3333, 1.0, 0.344], ["N", 0.1667, 0.1667, 0.344], ["N", 0.3333, 0.5, 0.344], ["N", 0.5, 0.8333, 0.344], ["N", 0.5, 0.3333, 0.344], ["N", 0.6667, 0.6667, 0.344], ["N", 0.8333, 1.0, 0.344], ["N", 0.6667, 0.1667, 0.344], ["N", 0.8333, 0.5, 0.344], ["N", 0.0, 0.8333, 0.344], ["N", 1.0, 0.3333, 0.344], ["H", 0.3333, 1.0, 0.3234], ["H", 0.1667, 0.1667, 0.3234], ["H", 0.3333, 0.5, 0.3234], ["H", 0.5, 0.8333, 0.3234], ["H", 0.6667, 0.6667, 0.3234], ["H", 0.6667, 0.1667, 0.3234], ["H", 0.8333, 0.5, 0.3234], ["H", 0.0, 0.8333, 0.3234], ["H", 1.0, 0.3333, 0.3234], ["Ga", 0.0007, 0.4983, 0.002], ["Ga", 0.1665, 0.8319, 0.0003], ["Ga", 0.006, 0.0048, 0.999], ["Ga", 0.1668, 0.334, 0.0006], ["Ga", 0.3257, 0.6627, 0.9997], ["Ga", 0.3423, 0.1642, 0.0047], ["Ga", 0.4971, 0.4992, 0.0003], ["Ga", 0.6705, 0.8383, 0.998], ["Ga", 0.5041, 0.0107, 0.9995], ["Ga", 0.6686, 0.3357, 0.0015], ["Ga", 0.833, 0.6691, 0.9994], ["Ga", 0.8248, 0.1573, 0.0026], ["N", 0.1641, 0.6667, 0.0143], ["N", 0.3316, 0.9945, 0.0144], ["N", 0.174, 0.1679, 0.0129], ["N", 0.3317, 0.5004, 0.0132], ["N", 0.4989, 0.8348, 0.0097], ["N", 0.5028, 0.3355, 0.0137], ["N", 0.6648, 0.6672, 0.0121], ["N", 0.8383, 0.9967, 0.0135], ["N", 0.6677, 0.1716, 0.0152], ["N", 0.8345, 0.5036, 0.0127], ["N", 0.9995, 0.8353, 0.0118], ["N", 0.9953, 0.3276, 0.0129], ["Ga", 0.1669, 0.6673, 0.053], ["Ga", 0.3331, 0.9982, 0.0534], ["Ga", 0.1667, 0.1664, 0.0528], ["Ga", 0.3332, 0.5003, 0.0525], ["Ga", 0.5001, 0.8336, 0.0513], ["Ga", 0.5011, 0.3344, 0.0533], ["Ga", 0.6667, 0.6671, 0.0519], ["Ga", 0.834, 0.9986, 0.0527], ["Ga", 0.6665, 0.1671, 0.0536], ["Ga", 0.8336, 0.5009, 0.0525], ["Ga", 0.0, 0.8338, 0.0519], ["Ga", 0.9993, 0.3325, 0.0527], ["N", 0.0, 0.5, 0.0654], ["N", 0.1667, 0.8333, 0.0654], ["N", 0.0, 0.0, 0.0654], ["N", 0.1667, 0.3333, 0.0654], ["N", 0.3333, 0.6667, 0.0654], ["N", 0.3333, 0.1667, 0.0654], ["N", 0.5, 0.5, 0.0654], ["N", 0.6667, 0.8333, 0.0654], ["N", 0.5, 0.0, 0.0654], ["N", 0.6667, 0.3333, 0.0654], ["N", 0.8333, 0.6667, 0.0654], ["N", 0.8333, 0.1667, 0.0654], ["Ga", 0.0, 0.5, 0.1049], ["Ga", 0.1667, 0.8333, 0.1049], ["Ga", 0.0, 0.0, 0.1049], ["Ga", 0.1667, 0.3333, 0.1049], ["Ga", 0.3333, 0.6667, 0.1049], ["Ga", 0.3333, 0.1667, 0.1049], ["Ga", 0.5, 0.5, 0.1049], ["Ga", 0.6667, 0.8333, 0.1049], ["Ga", 0.5, 0.0, 0.1049], ["Ga", 0.6667, 0.3333, 0.1049], ["Ga", 0.8333, 0.6667, 0.1049], ["Ga", 0.8333, 0.1667, 0.1049], ["N", 0.1667, 0.6667, 0.1179], ["N", 0.3333, 1.0, 0.1179], ["N", 0.1667, 0.1667, 0.1179], ["N", 0.3333, 0.5, 0.1179], ["N", 0.5, 0.8333, 0.1179], ["N", 0.5, 0.3333, 0.1179], ["N", 0.6667, 0.6667, 0.1179], ["N", 0.8333, 1.0, 0.1179], ["N", 0.6667, 0.1667, 0.1179], ["N", 0.8333, 0.5, 0.1179], ["N", 0.0, 0.8333, 0.1179], ["N", 1.0, 0.3333, 0.1179], ["Ga", 0.1667, 0.6667, 0.1574], ["Ga", 0.3333, 1.0, 0.1574], ["Ga", 0.1667, 0.1667, 0.1574], ["Ga", 0.3333, 0.5, 0.1574], ["Ga", 0.5, 0.8333, 0.1574], ["Ga", 0.5, 0.3333, 0.1574], ["Ga", 0.6667, 0.6667, 0.1574], ["Ga", 0.8333, 1.0, 0.1574], ["Ga", 0.6667, 0.1667, 0.1574], ["Ga", 0.8333, 0.5, 0.1574], ["Ga", 0.0, 0.8333, 0.1574], ["Ga", 1.0, 0.3333, 0.1574], ["N", 0.0, 0.5, 0.1703], ["N", 0.1667, 0.8333, 0.1703], ["N", 0.0, 0.0, 0.1703], ["N", 0.1667, 0.3333, 0.1703], ["N", 0.3333, 0.6667, 0.1703], ["N", 0.3333, 0.1667, 0.1703], ["N", 0.5, 0.5, 0.1703], ["N", 0.6667, 0.8333, 0.1703], ["N", 0.5, 0.0, 0.1703], ["N", 0.6667, 0.3333, 0.1703], ["N", 0.8333, 0.6667, 0.1703], ["N", 0.8333, 0.1667, 0.1703], ["Ga", 0.0, 0.5, 0.2099], ["Ga", 0.1667, 0.8333, 0.2099], ["Ga", 0.0, 0.0, 0.2099], ["Ga", 0.1667, 0.3333, 0.2099], ["Ga", 0.3333, 0.6667, 0.2099], ["Ga", 0.3333, 0.1667, 0.2099], ["Ga", 0.5, 0.5, 0.2099], ["Ga", 0.6667, 0.8333, 0.2099], ["Ga", 0.5, 0.0, 0.2099], ["Ga", 0.6667, 0.3333, 0.2099], ["Ga", 0.8333, 0.6667, 0.2099], ["Ga", 0.8333, 0.1667, 0.2099], ["N", 0.1667, 0.6667, 0.2228], ["N", 0.3333, 1.0, 0.2228], ["N", 0.1667, 0.1667, 0.2228], ["N", 0.3333, 0.5, 0.2228], ["N", 0.5, 0.8333, 0.2228], ["N", 0.5, 0.3333, 0.2228], ["N", 0.6667, 0.6667, 0.2228], ["N", 0.8333, 1.0, 0.2228], ["N", 0.6667, 0.1667, 0.2228], ["N", 0.8333, 0.5, 0.2228], ["N", 0.0, 0.8333, 0.2228], ["N", 1.0, 0.3333, 0.2228], ["H", 0.3333, 1.0, 0.2434], ["H", 0.1667, 0.1667, 0.2434], ["H", 0.3333, 0.5, 0.2434], ["H", 0.5, 0.8333, 0.2434], ["H", 0.6667, 0.6667, 0.2434], ["H", 0.6667, 0.1667, 0.2434], ["H", 0.8333, 0.5, 0.2434], ["H", 0.0, 0.8333, 0.2434], ["H", 1.0, 0.3333, 0.2434], ["O", 0.8223, 0.2021, 0.7218], ["O", 0.2904, 0.5622, 0.7611], ["B", 0.493, 0.3392, 0.8064], ["O", 0.0298, 0.6588, 0.6544], ["B", 0.2209, 0.8073, 0.8466], ["O", 0.1103, 0.8568, 0.9183], ["Mg", 0.6159, 0.6157, 0.6766], ["B", 0.8684, 0.0885, 0.7754], ["O", 0.6211, 0.2198, 0.8476], ["O", 0.1388, 0.8739, 0.8391], ["O", 0.411, 0.1457, 0.7441], ["B", 0.7023, 0.0595, 0.9457], ["O", 0.1383, 0.3007, 0.9645], ["O", 0.5444, 0.9804, 0.604], ["O", 0.4575, 0.449, 0.9652], ["O", 0.5834, 0.244, 0.7083], ["O", 0.1207, 0.8468, 0.6024], ["B", 0.8434, 0.0642, 0.8266], ["Mg", 0.8473, 0.4992, 0.9436], ["O", 0.1642, 0.6767, 0.694], ["B", 0.2643, 0.2575, 0.8625], ["O", 0.9051, 0.0794, 0.8016], ["B", 0.8344, 0.1441, 0.625], ["O", 0.2391, 0.8114, 0.7867], ["O", 0.963, 0.9305, 0.8409], ["B", 0.3753, 0.1558, 0.7707], ["O", 0.3388, 0.1968, 0.6073], ["O", 0.4293, 0.6638, 0.6064], ["O", 0.1286, 0.3533, 0.6032], ["B", 0.9074, 0.7878, 0.7079], ["Mg", 0.0597, 0.9963, 0.9175], ["O", 0.7297, 0.0324, 0.6381], ["B", 0.5421, 0.1909, 0.7338], ["O", 0.755, 0.2789, 0.8879], ["Mg", 0.3385, 0.7656, 0.7571], ["O", 0.6357, 0.1785, 0.7502], ["O", 0.98, 0.2771, 0.6874], ["O", 0.0126, 0.5125, 0.9644], ["O", 0.3763, 0.7631, 0.6446], ["O", 0.6182, 0.4755, 0.6998], ["O", 0.8161, 0.8142, 0.9243], ["B", 0.3471, 0.709, 0.6192], ["Mg", 0.8534, 0.6047, 0.6742], ["B", 0.0083, 0.0643, 0.8582], ["B", 0.4844, 0.7798, 0.705], ["O", 0.4584, 0.6371, 0.6996], ["O", 0.2719, 0.2144, 0.8886], ["B", 0.1264, 0.1844, 0.9542], ["B", 0.6722, 0.1799, 0.8691], ["O", 0.3941, 0.3766, 0.8089], ["B", 0.5678, 0.7072, 0.6166], ["O", 0.7006, 0.9807, 0.8303], ["O", 0.7249, 0.7656, 0.7958], ["Mg", 0.5677, 0.7751, 0.8134], ["B", 0.1491, 0.8056, 0.9388], ["O", 0.8248, 0.18, 0.7697], ["O", 0.8696, 0.5104, 0.9049], ["O", 0.8318, 0.6605, 0.9612], ["B", 0.2976, 0.4638, 0.7514], ["B", 0.3478, 0.515, 0.6914], ["O", 0.0701, 0.2488, 0.7301], ["B", 0.9029, 0.9775, 0.7312], ["Mg", 0.1292, 0.0252, 0.8134], ["O", 0.6508, 0.1396, 0.9362], ["Mg", 0.7631, 0.2367, 0.6835], ["O", 0.8026, 0.1061, 0.598], ["O", 0.6358, 0.5789, 0.9321], ["O", 0.0309, 0.0474, 0.9615], ["B", 0.9477, 0.1914, 0.7128], ["Mg", 0.8173, 0.8299, 0.8803], ["O", 0.9403, 0.7538, 0.8704], ["O", 0.2413, 0.6912, 0.6033], ["O", 0.3813, 0.438, 0.6743], ["O", 0.6533, 0.3184, 0.6039], ["O", 0.1645, 0.0178, 0.6356], ["B", 0.7533, 0.8782, 0.9378], ["O", 0.66, 0.8412, 0.8694], ["Mg", 0.0437, 0.6872, 0.8928], ["B", 0.8519, 0.812, 0.7919], ["O", 0.2121, 0.4604, 0.6993], ["O", 0.4539, 0.8267, 0.7923], ["B", 0.2787, 0.1475, 0.632], ["B", 0.0916, 0.9466, 0.6129], ["B", 0.3441, 0.8313, 0.8037], ["B", 0.0214, 0.3662, 0.6127], ["B", 0.1148, 0.7357, 0.7126], ["O", 0.9343, 0.2715, 0.6327], ["O", 0.0004, 0.9795, 0.6018], ["O", 0.7451, 0.9886, 0.929], ["B", 0.3136, 0.2913, 0.6761], ["O", 0.7117, 0.0457, 0.973], ["O", 0.9394, 0.8752, 0.7297], ["O", 0.9817, 0.4592, 0.6025], ["O", 0.6406, 0.0463, 0.8729], ["O", 0.6071, 0.3991, 0.8236], ["O", 0.1847, 0.8582, 0.964], ["O", 0.9243, 0.1227, 0.8486], ["B", 0.7607, 0.1867, 0.7465], ["O", 0.1824, 0.7213, 0.8671], ["O", 0.7171, 0.5771, 0.6454], ["O", 0.4731, 0.8235, 0.7283], ["O", 0.808, 0.7526, 0.6896], ["O", 0.3087, 0.3648, 0.7394], ["O", 0.8352, 0.6339, 0.6029], ["O", 0.9854, 0.0239, 0.8854], ["O", 0.1583, 0.1555, 0.8471], ["B", 0.6637, 0.9768, 0.6114], ["B", 0.6653, 0.9531, 0.8591], ["O", 0.9849, 0.7197, 0.7056], ["B", 0.604, 0.196, 0.9557], ["O", 0.2426, 0.0738, 0.7795], ["O", 0.2077, 0.1854, 0.9326], ["O", 0.743, 0.4558, 0.8631], ["B", 0.5061, 0.4741, 0.9398], ["O", 0.6974, 0.795, 0.9609], ["O", 0.4553, 0.5976, 0.8291], ["B", 0.7458, 0.6921, 0.945], ["B", 0.0999, 0.6157, 0.6701], ["Mg", 0.0388, 0.6537, 0.6165], ["O", 0.3387, 0.8477, 0.8313], ["O", 0.4279, 0.3898, 0.9187], ["O", 0.1417, 0.6772, 0.9317], ["B", 0.4981, 0.7874, 0.6571], ["O", 0.9812, 0.8516, 0.789], ["O", 0.3346, 0.228, 0.6549], ["O", 0.4859, 0.1148, 0.9703], ["O", 0.5326, 0.8554, 0.6812], ["O", 0.6001, 0.5995, 0.6068], ["O", 0.3543, 0.3893, 0.8554], ["O", 0.0952, 0.491, 0.6629], ["O", 0.797, 0.4226, 0.6906], ["O", 0.4837, 0.2486, 0.7869], ["B", 0.0934, 0.4053, 0.6831], ["B", 0.7903, 0.417, 0.8855], ["O", 0.6671, 0.8464, 0.6035], ["O", 0.6529, 0.2277, 0.6504], ["O", 0.901, 0.0465, 0.7088], ["B", 0.6569, 0.3579, 0.8444], ["B", 0.6503, 0.2697, 0.6273], ["B", 0.7216, 0.6015, 0.6192], ["B", 0.4037, 0.4646, 0.8309], ["B", 0.666, 0.3882, 0.6998], ["B", 0.3071, 0.2732, 0.9133], ["O", 0.23, 0.2272, 0.6983], ["O", 0.2675, 0.625, 0.9644], ["O", 0.1813, 0.7914, 0.7354], ["O", 0.6875, 0.3353, 0.9628], ["B", 0.1976, 0.2789, 0.721], ["O", 0.5731, 0.7287, 0.6459], ["Mg", 0.1378, 0.8764, 0.7654], ["B", 0.0127, 0.8441, 0.8509], ["B", 0.1464, 0.602, 0.9538], ["O", 0.8796, 0.0028, 0.7573]]}, "structure_after_r2scan": {"lattice_angstrom": [[9.567, 5.524, 0.0], [-9.567, 5.524, 0.0], [0.0, 0.0, 49.499]], "sites_fractional": [["Ga", 0.9977, 0.4932, 0.5652], ["Ga", 0.1654, 0.8381, 0.5665], ["Ga", 0.9985, 0.9983, 0.566], ["Ga", 0.1662, 0.3348, 0.5675], ["Ga", 0.3263, 0.6672, 0.5692], ["Ga", 0.3342, 0.1728, 0.5705], ["Ga", 0.5083, 0.5106, 0.5683], ["Ga", 0.6666, 0.8347, 0.5649], ["Ga", 0.5048, 0.9977, 0.5689], ["Ga", 0.6665, 0.3316, 0.5665], ["Ga", 0.8363, 0.6671, 0.5659], ["Ga", 0.8328, 0.164, 0.5623], ["N", 0.1609, 0.6669, 0.5535], ["N", 0.3386, 0.0054, 0.5564], ["N", 0.1685, 0.1694, 0.5547], ["N", 0.3364, 0.5033, 0.5558], ["N", 0.495, 0.8291, 0.5538], ["N", 0.5014, 0.3393, 0.5557], ["N", 0.6707, 0.6698, 0.5533], ["N", 0.8335, 0.9967, 0.5519], ["N", 0.6645, 0.166, 0.5533], ["N", 0.8322, 0.4969, 0.5536], ["N", 0.9986, 0.8326, 0.5524], ["N", 0.9999, 0.3306, 0.5521], ["Ga", 0.1663, 0.6672, 0.5145], ["Ga", 0.3348, 0.0015, 0.5158], ["Ga", 0.1675, 0.1675, 0.5152], ["Ga", 0.3341, 0.5011, 0.5155], ["Ga", 0.4984, 0.8327, 0.5147], ["Ga", 0.4994, 0.3342, 0.5154], ["Ga", 0.6672, 0.6669, 0.5141], ["Ga", 0.8338, 0.9987, 0.5133], ["Ga", 0.6651, 0.1663, 0.5141], ["Ga", 0.8332, 0.4995, 0.5143], ["Ga", 0.9997, 0.8331, 0.5139], ["Ga", 0.0008, 0.3335, 0.5134], ["N", 0.0, 0.5, 0.5014], ["N", 0.1667, 0.8333, 0.5014], ["N", 0.0, 0.0, 0.5014], ["N", 0.1667, 0.3333, 0.5014], ["N", 0.3333, 0.6667, 0.5014], ["N", 0.3333, 0.1667, 0.5014], ["N", 0.5, 0.5, 0.5014], ["N", 0.6667, 0.8333, 0.5014], ["N", 0.5, 0.0, 0.5014], ["N", 0.6667, 0.3333, 0.5014], ["N", 0.8333, 0.6667, 0.5014], ["N", 0.8333, 0.1667, 0.5014], ["Ga", 0.0, 0.5, 0.4619], ["Ga", 0.1667, 0.8333, 0.4619], ["Ga", 0.0, 0.0, 0.4619], ["Ga", 0.1667, 0.3333, 0.4619], ["Ga", 0.3333, 0.6667, 0.4619], ["Ga", 0.3333, 0.1667, 0.4619], ["Ga", 0.5, 0.5, 0.4619], ["Ga", 0.6667, 0.8333, 0.4619], ["Ga", 0.5, 0.0, 0.4619], ["Ga", 0.6667, 0.3333, 0.4619], ["Ga", 0.8333, 0.6667, 0.4619], ["Ga", 0.8333, 0.1667, 0.4619], ["N", 0.1667, 0.6667, 0.449], ["N", 0.3333, 1.0, 0.449], ["N", 0.1667, 0.1667, 0.449], ["N", 0.3333, 0.5, 0.449], ["N", 0.5, 0.8333, 0.449], ["N", 0.5, 0.3333, 0.449], ["N", 0.6667, 0.6667, 0.449], ["N", 0.8333, 1.0, 0.449], ["N", 0.6667, 0.1667, 0.449], ["N", 0.8333, 0.5, 0.449], ["N", 0.0, 0.8333, 0.449], ["N", 1.0, 0.3333, 0.449], ["Ga", 0.1667, 0.6667, 0.4094], ["Ga", 0.3333, 1.0, 0.4094], ["Ga", 0.1667, 0.1667, 0.4094], ["Ga", 0.3333, 0.5, 0.4094], ["Ga", 0.5, 0.8333, 0.4094], ["Ga", 0.5, 0.3333, 0.4094], ["Ga", 0.6667, 0.6667, 0.4094], ["Ga", 0.8333, 1.0, 0.4094], ["Ga", 0.6667, 0.1667, 0.4094], ["Ga", 0.8333, 0.5, 0.4094], ["Ga", 0.0, 0.8333, 0.4094], ["Ga", 1.0, 0.3333, 0.4094], ["N", 0.0, 0.5, 0.3965], ["N", 0.1667, 0.8333, 0.3965], ["N", 0.0, 0.0, 0.3965], ["N", 0.1667, 0.3333, 0.3965], ["N", 0.3333, 0.6667, 0.3965], ["N", 0.3333, 0.1667, 0.3965], ["N", 0.5, 0.5, 0.3965], ["N", 0.6667, 0.8333, 0.3965], ["N", 0.5, 0.0, 0.3965], ["N", 0.6667, 0.3333, 0.3965], ["N", 0.8333, 0.6667, 0.3965], ["N", 0.8333, 0.1667, 0.3965], ["Ga", 0.0, 0.5, 0.357], ["Ga", 0.1667, 0.8333, 0.357], ["Ga", 0.0, 0.0, 0.357], ["Ga", 0.1667, 0.3333, 0.357], ["Ga", 0.3333, 0.6667, 0.357], ["Ga", 0.3333, 0.1667, 0.357], ["Ga", 0.5, 0.5, 0.357], ["Ga", 0.6667, 0.8333, 0.357], ["Ga", 0.5, 0.0, 0.357], ["Ga", 0.6667, 0.3333, 0.357], ["Ga", 0.8333, 0.6667, 0.357], ["Ga", 0.8333, 0.1667, 0.357], ["N", 0.1667, 0.6667, 0.344], ["N", 0.3333, 1.0, 0.344], ["N", 0.1667, 0.1667, 0.344], ["N", 0.3333, 0.5, 0.344], ["N", 0.5, 0.8333, 0.344], ["N", 0.5, 0.3333, 0.344], ["N", 0.6667, 0.6667, 0.344], ["N", 0.8333, 1.0, 0.344], ["N", 0.6667, 0.1667, 0.344], ["N", 0.8333, 0.5, 0.344], ["N", 0.0, 0.8333, 0.344], ["N", 1.0, 0.3333, 0.344], ["H", 0.3333, 1.0, 0.3234], ["H", 0.1667, 0.1667, 0.3234], ["H", 0.3333, 0.5, 0.3234], ["H", 0.5, 0.8333, 0.3234], ["H", 0.6667, 0.6667, 0.3234], ["H", 0.6667, 0.1667, 0.3234], ["H", 0.8333, 0.5, 0.3234], ["H", 0.0, 0.8333, 0.3234], ["H", 1.0, 0.3333, 0.3234], ["Ga", 0.0019, 0.4987, 0.0018], ["Ga", 0.165, 0.8324, 0.0001], ["Ga", 0.0027, 0.0044, 0.9995], ["Ga", 0.1677, 0.3341, 0.0003], ["Ga", 0.3265, 0.6634, 0.9994], ["Ga", 0.3405, 0.1651, 0.0043], ["Ga", 0.4981, 0.4986, 1.0], ["Ga", 0.6688, 0.8363, 0.9995], ["Ga", 0.4975, 0.0091, 0.0004], ["Ga", 0.6679, 0.3321, 0.0002], ["Ga", 0.8318, 0.668, 0.9981], ["Ga", 0.8323, 0.164, 0.0012], ["N", 0.1647, 0.6676, 0.0142], ["N", 0.3284, 0.9953, 0.0148], ["N", 0.1732, 0.1681, 0.0135], ["N", 0.3337, 0.5012, 0.013], ["N", 0.4978, 0.8363, 0.0102], ["N", 0.5039, 0.3344, 0.0135], ["N", 0.6656, 0.6659, 0.0121], ["N", 0.835, 0.9988, 0.0135], ["N", 0.6686, 0.1682, 0.0143], ["N", 0.8337, 0.5022, 0.012], ["N", 0.997, 0.8335, 0.0117], ["N", 0.9995, 0.331, 0.0134], ["Ga", 0.1668, 0.6672, 0.0528], ["Ga", 0.3325, 0.9985, 0.0535], ["Ga", 0.1668, 0.1667, 0.0528], ["Ga", 0.3333, 0.5002, 0.0522], ["Ga", 0.4996, 0.8338, 0.0514], ["Ga", 0.5013, 0.3343, 0.053], ["Ga", 0.667, 0.6666, 0.0519], ["Ga", 0.8336, 0.9996, 0.0525], ["Ga", 0.6671, 0.1671, 0.0529], ["Ga", 0.8333, 0.5008, 0.052], ["Ga", 0.9993, 0.8332, 0.0517], ["Ga", 0.9998, 0.3327, 0.0527], ["N", 0.0, 0.5, 0.0654], ["N", 0.1667, 0.8333, 0.0654], ["N", 0.0, 0.0, 0.0654], ["N", 0.1667, 0.3333, 0.0654], ["N", 0.3333, 0.6667, 0.0654], ["N", 0.3333, 0.1667, 0.0654], ["N", 0.5, 0.5, 0.0654], ["N", 0.6667, 0.8333, 0.0654], ["N", 0.5, 0.0, 0.0654], ["N", 0.6667, 0.3333, 0.0654], ["N", 0.8333, 0.6667, 0.0654], ["N", 0.8333, 0.1667, 0.0654], ["Ga", 0.0, 0.5, 0.1049], ["Ga", 0.1667, 0.8333, 0.1049], ["Ga", 0.0, 0.0, 0.1049], ["Ga", 0.1667, 0.3333, 0.1049], ["Ga", 0.3333, 0.6667, 0.1049], ["Ga", 0.3333, 0.1667, 0.1049], ["Ga", 0.5, 0.5, 0.1049], ["Ga", 0.6667, 0.8333, 0.1049], ["Ga", 0.5, 0.0, 0.1049], ["Ga", 0.6667, 0.3333, 0.1049], ["Ga", 0.8333, 0.6667, 0.1049], ["Ga", 0.8333, 0.1667, 0.1049], ["N", 0.1667, 0.6667, 0.1179], ["N", 0.3333, 1.0, 0.1179], ["N", 0.1667, 0.1667, 0.1179], ["N", 0.3333, 0.5, 0.1179], ["N", 0.5, 0.8333, 0.1179], ["N", 0.5, 0.3333, 0.1179], ["N", 0.6667, 0.6667, 0.1179], ["N", 0.8333, 1.0, 0.1179], ["N", 0.6667, 0.1667, 0.1179], ["N", 0.8333, 0.5, 0.1179], ["N", 0.0, 0.8333, 0.1179], ["N", 1.0, 0.3333, 0.1179], ["Ga", 0.1667, 0.6667, 0.1574], ["Ga", 0.3333, 1.0, 0.1574], ["Ga", 0.1667, 0.1667, 0.1574], ["Ga", 0.3333, 0.5, 0.1574], ["Ga", 0.5, 0.8333, 0.1574], ["Ga", 0.5, 0.3333, 0.1574], ["Ga", 0.6667, 0.6667, 0.1574], ["Ga", 0.8333, 1.0, 0.1574], ["Ga", 0.6667, 0.1667, 0.1574], ["Ga", 0.8333, 0.5, 0.1574], ["Ga", 0.0, 0.8333, 0.1574], ["Ga", 1.0, 0.3333, 0.1574], ["N", 0.0, 0.5, 0.1703], ["N", 0.1667, 0.8333, 0.1703], ["N", 0.0, 0.0, 0.1703], ["N", 0.1667, 0.3333, 0.1703], ["N", 0.3333, 0.6667, 0.1703], ["N", 0.3333, 0.1667, 0.1703], ["N", 0.5, 0.5, 0.1703], ["N", 0.6667, 0.8333, 0.1703], ["N", 0.5, 0.0, 0.1703], ["N", 0.6667, 0.3333, 0.1703], ["N", 0.8333, 0.6667, 0.1703], ["N", 0.8333, 0.1667, 0.1703], ["Ga", 0.0, 0.5, 0.2099], ["Ga", 0.1667, 0.8333, 0.2099], ["Ga", 0.0, 0.0, 0.2099], ["Ga", 0.1667, 0.3333, 0.2099], ["Ga", 0.3333, 0.6667, 0.2099], ["Ga", 0.3333, 0.1667, 0.2099], ["Ga", 0.5, 0.5, 0.2099], ["Ga", 0.6667, 0.8333, 0.2099], ["Ga", 0.5, 0.0, 0.2099], ["Ga", 0.6667, 0.3333, 0.2099], ["Ga", 0.8333, 0.6667, 0.2099], ["Ga", 0.8333, 0.1667, 0.2099], ["N", 0.1667, 0.6667, 0.2228], ["N", 0.3333, 1.0, 0.2228], ["N", 0.1667, 0.1667, 0.2228], ["N", 0.3333, 0.5, 0.2228], ["N", 0.5, 0.8333, 0.2228], ["N", 0.5, 0.3333, 0.2228], ["N", 0.6667, 0.6667, 0.2228], ["N", 0.8333, 1.0, 0.2228], ["N", 0.6667, 0.1667, 0.2228], ["N", 0.8333, 0.5, 0.2228], ["N", 0.0, 0.8333, 0.2228], ["N", 1.0, 0.3333, 0.2228], ["H", 0.3333, 1.0, 0.2434], ["H", 0.1667, 0.1667, 0.2434], ["H", 0.3333, 0.5, 0.2434], ["H", 0.5, 0.8333, 0.2434], ["H", 0.6667, 0.6667, 0.2434], ["H", 0.6667, 0.1667, 0.2434], ["H", 0.8333, 0.5, 0.2434], ["H", 0.0, 0.8333, 0.2434], ["H", 1.0, 0.3333, 0.2434], ["O", 0.8304, 0.2052, 0.7229], ["O", 0.3095, 0.5631, 0.764], ["B", 0.5071, 0.3439, 0.805], ["O", 0.0252, 0.6608, 0.6548], ["B", 0.2213, 0.8171, 0.8469], ["O", 0.1147, 0.8589, 0.9187], ["Mg", 0.5902, 0.5902, 0.6738], ["B", 0.8981, 0.1065, 0.7748], ["O", 0.6255, 0.2355, 0.8467], ["O", 0.144, 0.8876, 0.8389], ["O", 0.4081, 0.1329, 0.7436], ["B", 0.7283, 0.0829, 0.9424], ["O", 0.1497, 0.3001, 0.9643], ["O", 0.549, 0.9836, 0.6042], ["O", 0.4678, 0.4458, 0.9649], ["O", 0.5687, 0.2069, 0.7063], ["O", 0.1259, 0.8517, 0.6029], ["B", 0.8919, 0.1216, 0.8238], ["Mg", 0.8518, 0.4866, 0.9426], ["O", 0.1582, 0.6826, 0.6947], ["B", 0.2886, 0.2419, 0.8659], ["O", 0.963, 0.126, 0.8], ["B", 0.8408, 0.1454, 0.6253], ["O", 0.2769, 0.8259, 0.7867], ["O", 0.974, 0.9534, 0.8402], ["B", 0.3837, 0.1624, 0.7698], ["O", 0.3466, 0.2111, 0.6066], ["O", 0.4324, 0.6679, 0.6064], ["O", 0.1382, 0.3638, 0.6027], ["B", 0.8739, 0.7575, 0.7102], ["Mg", 0.0972, 0.0132, 0.9095], ["O", 0.7357, 0.033, 0.6381], ["B", 0.5333, 0.1623, 0.7327], ["O", 0.7496, 0.2917, 0.8883], ["Mg", 0.3805, 0.7684, 0.7617], ["O", 0.6261, 0.1483, 0.7488], ["O", 0.98, 0.2802, 0.6877], ["O", 0.0147, 0.5082, 0.9643], ["O", 0.3768, 0.762, 0.6452], ["O", 0.522, 0.3926, 0.6911], ["O", 0.8047, 0.8077, 0.9259], ["B", 0.3483, 0.7095, 0.6196], ["Mg", 0.8467, 0.5982, 0.6738], ["B", 0.0263, 0.0885, 0.8578], ["B", 0.4926, 0.7798, 0.7058], ["O", 0.4573, 0.6359, 0.6997], ["O", 0.2804, 0.1815, 0.8917], ["B", 0.1295, 0.1772, 0.9554], ["B", 0.6788, 0.1967, 0.8679], ["O", 0.3984, 0.3593, 0.8132], ["B", 0.5708, 0.7115, 0.6166], ["O", 0.7504, 0.0629, 0.8246], ["O", 0.7403, 0.7725, 0.7976], ["Mg", 0.5829, 0.7573, 0.82], ["B", 0.152, 0.8046, 0.9389], ["O", 0.8225, 0.1696, 0.7703], ["O", 0.868, 0.523, 0.9044], ["O", 0.8322, 0.6533, 0.9594], ["B", 0.3105, 0.4643, 0.7528], ["B", 0.3432, 0.5215, 0.6895], ["O", 0.0822, 0.2516, 0.7288], ["B", 0.9023, 0.9744, 0.7313], ["Mg", 0.129, 0.0527, 0.811], ["O", 0.6352, 0.1249, 0.9348], ["Mg", 0.7647, 0.2464, 0.6868], ["O", 0.8062, 0.11, 0.598], ["O", 0.6373, 0.572, 0.9302], ["O", 0.0323, 0.0453, 0.9634], ["B", 0.9562, 0.1935, 0.7127], ["Mg", 0.819, 0.8613, 0.8761], ["O", 0.9461, 0.7816, 0.8711], ["O", 0.2429, 0.6926, 0.6037], ["O", 0.3706, 0.4526, 0.6695], ["O", 0.6561, 0.3225, 0.604], ["O", 0.1821, 0.0301, 0.6354], ["B", 0.746, 0.8777, 0.9396], ["O", 0.6781, 0.8714, 0.8544], ["Mg", 0.0388, 0.6971, 0.892], ["B", 0.8655, 0.8147, 0.7923], ["O", 0.2119, 0.4688, 0.6995], ["O", 0.474, 0.8174, 0.7992], ["B", 0.2946, 0.1628, 0.6323], ["B", 0.104, 0.9574, 0.6134], ["B", 0.3659, 0.8365, 0.8069], ["B", 0.0279, 0.369, 0.6127], ["B", 0.1041, 0.7385, 0.7133], ["O", 0.9449, 0.2711, 0.6324], ["O", 0.0129, 0.991, 0.6023], ["O", 0.7433, 0.9858, 0.9273], ["B", 0.3606, 0.3161, 0.6774], ["O", 0.7991, 0.1308, 0.9657], ["O", 0.9015, 0.8509, 0.7305], ["O", 0.9833, 0.46, 0.603], ["O", 0.6645, 0.0681, 0.8694], ["O", 0.6314, 0.4136, 0.8195], ["O", 0.1897, 0.8565, 0.9642], ["O", 0.9647, 0.1648, 0.8472], ["B", 0.7591, 0.173, 0.7468], ["O", 0.1744, 0.7253, 0.8665], ["O", 0.7137, 0.572, 0.6449], ["O", 0.4917, 0.8249, 0.7298], ["O", 0.7633, 0.6998, 0.6939], ["O", 0.3184, 0.3662, 0.7402], ["O", 0.8371, 0.6374, 0.6029], ["O", 0.9883, 0.0454, 0.8847], ["O", 0.1795, 0.1636, 0.8493], ["B", 0.6692, 0.9807, 0.6115], ["B", 0.6945, 0.9992, 0.8499], ["O", 0.97, 0.7119, 0.7057], ["B", 0.6008, 0.1884, 0.9547], ["O", 0.255, 0.0847, 0.7805], ["O", 0.2164, 0.1746, 0.9349], ["O", 0.7611, 0.4735, 0.8605], ["B", 0.5151, 0.4621, 0.9396], ["O", 0.685, 0.8173, 0.9634], ["O", 0.4788, 0.5794, 0.8359], ["B", 0.7571, 0.6794, 0.94], ["B", 0.0971, 0.6205, 0.6709], ["Mg", 0.0427, 0.6571, 0.617], ["O", 0.3449, 0.8595, 0.8335], ["O", 0.4437, 0.3647, 0.9197], ["O", 0.1408, 0.675, 0.9318], ["B", 0.4994, 0.7882, 0.6577], ["O", 0.9955, 0.859, 0.7892], ["O", 0.359, 0.2409, 0.6545], ["O", 0.4857, 0.1114, 0.9707], ["O", 0.5331, 0.8554, 0.6817], ["O", 0.6019, 0.6023, 0.6067], ["O", 0.3957, 0.3689, 0.861], ["O", 0.089, 0.4942, 0.6638], ["O", 0.7511, 0.4172, 0.6917], ["O", 0.498, 0.269, 0.7827], ["B", 0.093, 0.4092, 0.6836], ["B", 0.7924, 0.4311, 0.8844], ["O", 0.6711, 0.849, 0.6033], ["O", 0.6778, 0.2404, 0.6501], ["O", 0.9061, 0.0468, 0.709], ["B", 0.672, 0.3749, 0.842], ["B", 0.6637, 0.2789, 0.6274], ["B", 0.7216, 0.6015, 0.6189], ["B", 0.4257, 0.446, 0.8364], ["B", 0.6108, 0.3447, 0.696], ["B", 0.3199, 0.2508, 0.9161], ["O", 0.2536, 0.2453, 0.6979], ["O", 0.2694, 0.6243, 0.9643], ["O", 0.1687, 0.7966, 0.7358], ["O", 0.6866, 0.3289, 0.9616], ["B", 0.2117, 0.2831, 0.7203], ["O", 0.5766, 0.7329, 0.6459], ["Mg", 0.1625, 0.8831, 0.7684], ["B", 0.0208, 0.8645, 0.8505], ["B", 0.1481, 0.6006, 0.9537], ["O", 0.9101, 0.0187, 0.7577]]}, "definitions": "The barrier for holes is the channel's valence edge less the insulator's, and that for electrons is the insulator's conduction edge less the channel's. By our own rule, the glass's valence edge passes over one filled level for every 20 anions, which in oxides usually puts it 0.2 to 0.7 eV under the highest, and with nitrogen can put it further. Its conduction edge passes over up to as many empty levels that are spread over fewer than ten atoms.", "run_times": ["r²SCAN and HSE06 on the channel's crystal (4 atoms): 11 s on 16 vCPUs (Intel Xeon).", "melt, quench and vibrations of the glass with PET-MAD, 6 runs (132 atoms): 3,527 to 3,620 s each on 4 vCPUs (AMD EPYC).", "r²SCAN relaxation of the glass in the DFT code, 6 runs (132 atoms): 134 to 739 s each on 16 vCPUs (AMD EPYC, Intel Xeon).", "levels of the glass in the DFT code, once with HSE06 and twice with dielectric-dependent PBE0, 6 runs (132 atoms): 233 to 580 s each on 16 vCPUs (AMD EPYC, Intel Xeon).", "melt and quench of the insulator on the channel with PET-MAD, 10 runs (321 atoms): 1,649 to 3,174 s each on 16 vCPUs (AMD EPYC, Intel Xeon).", "r²SCAN relaxation of the stack in the DFT code, 10 runs (411 atoms): 580 to 1,774 s each on 16 vCPUs (Intel Xeon)."]}